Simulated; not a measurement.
{"formula": "ZnGaPS", "space_group": "R3m", "property": "piezoelectric response", "method": {"name": "r²SCAN, from the Berry phases and stresses of strained cells, the Born charges and the vibrations at Γ, at 0 K", "program": "dft", "known_error": "In our tests of r²SCAN on three crystals like wurtzite, d₃₃ was 2 to 20% from the measured one, and a soft crystal's coefficients, or those whose electrons' and atoms' parts largely cancel, can be much further off."}, "notes": ["The coefficients are the independent ones of one domain, in Voigt's notation, with x along a and y in the plane of a and b. e is for a held strain, and d for a free crystal.", "The remaining notes are on the crystal's structure and ground state.", "The gap in r²SCAN is typically 20 to 30% too narrow, by our tests."], "caution": "Some of these results are doubtful; see the notes after them.", "values": {"largest_longitudinal_e_C_per_m2": 0.06, "largest_longitudinal_d_pC_per_N": 0.4, "largest_shear_d_pC_per_N": 0.8, "size_of_hydrostatic_d_pC_per_N": 0.4, "largest_longitudinal_g_mV_m_per_N": 5.0, "largest_thickness_coupling_k2_percent": 0.0, "largest_shear_thickness_coupling_k2_percent": 0.0, "largest_clamped_film_e31f_C_per_m2": 0.04, "largest_harvesting_figure_GPa": 0.0, "e_C_per_m2": {"e15": 0.03, "e22": 0.03, "e31": 0.04, "e33": 0.02}, "d_pC_per_N": {"d15": 0.6, "d22": 0.2, "d31": 0.2, "d33": 0.0}, "elastic_constants_GPa": {"C11": 155, "C12": 50.8, "C13": 41.0, "C33": 164, "C44": 40.0, "C14": -14.2}}, "structure": {"cell": {"a": 3.834, "c": 18.836}, "sites": [["Zn", "3a", 0, 0, 0], ["Ga", "3a", 0, 0, 0.4972], ["P", "3a", 0, 0, 0.1242], ["S", "3a", 0, 0, 0.6218]], "relaxed_in": "r²SCAN", "starting_structure": "a calculated one from the Materials Project"}, "ground_state": {"method": "r²SCAN", "program": "dft", "energy_above_hull_meV_per_atom": 25, "magnetic_order": "none"}, "notes_on_the_results": {"notes": ["The longitudinal e is largest in size along (x, y, z) = (0.00, 0.87, 0.50), at +0.06 C/m². Of that, +0.75 comes from the electrons with the atoms held, and −0.69 from the atoms' shifts.", "A plate's most nearly longitudinal thickness vibration has a coupling k² of under 0.1%, however the plate is cut. A shear thickness vibration's k² is under 0.1% in any cut.", "In a film that its substrate holds in the plane, the transverse coefficient e₃₁,f, which is the charge on its faces for a stretch in the plane, is up to 0.04 C/m² in size, with the film's normal along (x, y, z) = (0.00, −0.79, 0.61). The harvesting figure e₃₁,f²/ε is under 0.1 GPa.", "In size, the largest longitudinal d is 0.4 pC/N, along (x, y, z) = (0.00, 0.88, 0.47). The largest voltage coefficient g of a plate with electrodes on its faces, which is d over the free crystal's permittivity, both along its normal, is 5.0 mV m/N, along (x, y, z) = (0.00, 0.88, 0.47). The largest shear coefficient of any cut is 0.8 pC/N in size, with the field along a, and the shear in a plane that contains the field. The hydrostatic coefficient, which is the polarisation that an equal pressure on all sides gives, is 0.4 pC/N in size. For a field along the polar axis, in whichever sense gives the larger result, the least of the three principal strain coefficients is 0.0 pC/N. That is no further from zero than its error of 0.8 pC/N, so its sign isn't settled.", "No total e here reaches 0.1 C/m², and two programs' values can differ by 0.02 C/m², so e and the figures that follow from it are rough."]}, "run_times": {"this_property": ["r²SCAN DFPT Γ-point phonons, permittivity and Born charges with their ground state (4 atoms, 196 k-points, further k-points of its own for the field's response): 31 s on 4 vCPUs (AMD EPYC).", "r²SCAN single point with Berry-phase polarisation, 5 runs (4 atoms, 7×7×7 k-mesh): 8 to 16 s each on 4 vCPUs (AMD EPYC), summing to 65 s.", "Together these used 6.4 vCPU-minutes."]}}